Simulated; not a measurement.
{"formula": "La3Co4Al4", "space_group": "I-43m", "property": "magnetic ordering temperature, exchange couplings and magnons", "method": {"name": "r²SCAN linear response, with a classical Monte Carlo", "program": "The DFT code and UppASD 6.0.2"}, "notes": ["The spins are turned slightly, with all the electrons free to relax, and the energy is mapped on E = −Σ J e·e over pairs of unit vectors, so a positive J favours parallel spins.", "The response is on a k-mesh of 256 points, with 232 empty bands and a smearing of 0.1 eV.", "The model leaves out anisotropy, which can hold a collinear order against a small gain.", "The Curie–Weiss temperature is much rougher than an ordering temperature, and can have the wrong sign where couplings compete.", "A coupling's neighbours are the number of such pairs that an atom of its first site has, on average.", "The remaining notes are on the crystal's structure and ground state.", "r²SCAN puts the magnetic metals Cr, Fe and Co too low in energy beside many of their compounds, so one that has been made can seem unstable, most of all where that element is among its competing phases.", "r²SCAN can give a metal moments that are too large, or that the real one lacks, and can choose the wrong order."], "caution": "Some of these results are doubtful; see the notes after them.", "structure": {"cell": {"a": 7.52}, "sites": [["La", "6b", 0, 0.5, 0.5], ["Co", "8c", 0.118, 0.118, 0.118], ["Al", "8c", 0.3024, 0.3024, 0.3024]], "relaxed_in": "r²SCAN", "starting_structure": "a calculated one from the Alexandria database"}, "values": {"neel_temperature_K": null, "mean_field_temperature_K": null, "curie_weiss_temperature_K": -335, "model_keeps_the_order": false, "magnon_bandwidth_meV": null, "mean_spins_with_what_they_induce_μB": {"Co": 0.78}, "chief_couplings": [{"pair": "Co–Co", "distance_Å": 2.51, "neighbours": 0.5, "spins": "parallel", "J_meV": 29.0}, {"pair": "Co–Co", "distance_Å": 2.51, "neighbours": 2, "spins": "opposed", "J_meV": -26.3}, {"pair": "Co–Co", "distance_Å": 2.51, "neighbours": 0.5, "spins": "parallel", "J_meV": -3.4}, {"pair": "Co–Co", "distance_Å": 4.69, "neighbours": 2, "spins": "opposed", "J_meV": -7.9}, {"pair": "Co–Co", "distance_Å": 4.69, "neighbours": 3, "spins": "33% opposed", "J_meV": -4.1}, {"pair": "Co–Co", "distance_Å": 4.69, "neighbours": 1, "spins": "parallel", "J_meV": -0.6}, {"pair": "Co–Co", "distance_Å": 6.01, "neighbours": 6, "spins": "67% opposed", "J_meV": -2.6}, {"pair": "Co–Co", "distance_Å": 6.51, "neighbours": 1, "spins": "opposed", "J_meV": -8.1}, {"pair": "Co–Co", "distance_Å": 6.51, "neighbours": 1, "spins": "parallel", "J_meV": -5.5}, {"pair": "Co–Co", "distance_Å": 6.51, "neighbours": 6, "spins": "half opposed", "J_meV": 0.7}, {"pair": "Co–Co", "distance_Å": 6.98, "neighbours": 2, "spins": "opposed", "J_meV": -0.9}, {"pair": "Co–Co", "distance_Å": 6.98, "neighbours": 10, "spins": "40% opposed", "J_meV": 0.2}, {"pair": "Co–Co", "distance_Å": 7.52, "neighbours": 1, "spins": "parallel", "J_meV": -1.8}, {"pair": "Co–Co", "distance_Å": 7.52, "neighbours": 3, "spins": "67% opposed", "J_meV": -0.8}, {"pair": "Co–Co", "distance_Å": 7.52, "neighbours": 2, "spins": "opposed", "J_meV": 0.0}]}, "ground_state": {"method": "r²SCAN", "program": "dft", "energy_above_hull_meV_per_atom": 106, "magnetic_order": "antiferromagnetic"}, "notes_on_the_results": {"notes": ["With all its spins parallel, the crystal lies 27 meV per spin above this order in r²SCAN, which is far less than in the model. So its spins don't follow the model, and none of these values can be relied on.", "In this calculation it is a metal.", "All of one atom's couplings add up to: Co +93.4 meV. In such a sum each counts as positive where it favours this order. The model fades them out between 7 and 14 Å, and each sum is of the faded ones, though the chief couplings are given whole. Pairs that the crystal's symmetry relates have different couplings in this order, which no Heisenberg model on a rigid lattice would give. One cause may be that the order strains the cell, so that the pairs' lengths differ from those listed by up to 0.13 Å. The couplings are therefore averaged for all but the magnons, and then add up to: Co +25.5 meV. In the model, parallel spins lie 56 meV per spin above this order, with the structure held.", "Cooled in UppASD, the model ends in a spiral or canted state, 3.9 meV per spin below this order. That gain is 23.4% of the cooled state's energy. In that state the Co–Co pairs at 2.51 Å that are opposed in this order have a mean cosine of +0.10, and the Co–Co pairs at 2.51 Å that are parallel in this order have a mean cosine of −0.78.", "In a classical Monte Carlo (UppASD) the cooled state orders at 61 K, against 130 K in mean field. Since that state isn't the collinear order that was calculated, neither of its temperatures is given as a value. Couplings from small turns may not hold so far from the calculated order, so they suggest only that turning some spins would lower it. Moments this small change their size as they turn, which the model leaves out, so the temperatures may be wrong by a factor of two or more.", "The remaining notes are on the crystal's structure and ground state.", "In its magnetic order, a distortion strains the crystal by up to 1.2% and shifts atoms by up to 0.05 Å, which is averaged out in the structure that is given."]}, "run_times": {"this_property": ["r²SCAN single point (22 atoms, 48 k-points, spin-polarised, light settings): 14 s on 16 vCPUs (AMD EPYC).", "r²SCAN single point with exchange couplings (22 atoms, 256 k-points, spin-polarised): 56 min on 32 vCPUs (AMD EPYC).", "UppASD, classical Heisenberg Monte Carlo temperature scan with the model's ground state and spin waves (8 spins and 912 couplings per cell, supercells of some thousands of spins): 32 s on 16 vCPUs (Intel Xeon).", "Together these used 30 vCPU-hours."]}}